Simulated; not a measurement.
{"formula": "Zn0.867Pb0.133S", "space_group": "F-43m", "property": "random alloy", "of": {"alloy": "Zn1-xPbxS", "x": 0.133}, "method": {"name": "r²SCAN on a special quasirandom cell of 90 atoms, at 0 K and without the entropy of mixing; the gap is HSE06's without spin–orbit coupling, self-consistent on one k-point, plus what a dense mesh adds in the end members, and with degenerate band edges averaged", "program": "The DFT code, and icet 4.0 for the arrangement", "known_error": "In our tests on 14 alloys of tetrahedral semiconductors, the gap (with spin–orbit coupling, where that was calculated) was on average 0.2 eV narrower than the measured one (mostly at low temperature)."}, "notes": ["The distances are means over each shared site's 4 nearest atoms.", "The formation energy is relative to hcp Zn, fcc Pb and orthorhombic S₈.", "Our list of phases has no other structure of this formula, so none was compared."], "caution": "Some of these results are doubtful; see the notes after them.", "values": {"band_gap_eV": 2.57, "band_gap_with_spin_orbit_eV": null, "gap_type": null, "bowing_at_this_x_eV": null, "end_members_gaps_in_this_structure_eV": {"ZnS": 3.38, "PbS": 1.29}, "mixing_energy_meV_per_atom": 46.8, "interaction_parameter_eV_per_shared_site": 0.81, "formation_energy_eV_per_atom": -0.86, "density_g_per_cm3": 4.6, "volume_Å3_per_atom": 21.0, "volume_above_vegards_law_percent": -1.8, "mean_nearest_neighbour_distances_Å": {"Zn–S": 2.35, "Pb–S": 2.79}}, "structure": {"cell": {"a": 5.518}, "sites": [[{"Zn": 0.867, "Pb": 0.133}, "4a", 0, 0, 0], ["S", "4c", 0.25, 0.25, 0.25]], "relaxed_in": "r²SCAN", "starting_structure": "one between the relaxed ZnS and PbS, both begun in the structure of ZnS, which is a measured one from the Crystallography Open Database"}, "ground_state": {"method": "r²SCAN", "program": "dft", "energy_above_hull_meV_per_atom": 80}, "notes_on_the_results": {"notes": ["The valence top has only 3% of its weight at Γ. So the gap is neither direct nor indirect, and may be that of an impurity level within ZnS's gap.", "The gap with spin–orbit coupling has no value, since the valence top's levels lie 0.22 eV apart in this cell, and the coupling moves them differently. Taken as it stands, the coupling's change of −0.11 eV would give 2.46 eV.", "The bowing has no value, since a band edge is unlike the end members'. Taken as they stand, the gaps would give 9.03 eV.", "That figure is of the gap at Γ, which is 3.38 eV in ZnS and 5.14 in PbS.", "By a learned potential, PbS would distort in this structure and gain 124 meV per atom. Its energy and volume leave that out, while the alloy's cell was free to distort, so the mixing energy may be too low, and the departure from Vegard's law may be the distortion's.", "Among measured and predicted phases the hull is of ZnS (F-43m) and PbS (Fm-3m), and lies 33 meV per atom below the end members in this structure, from which the mixing energy is taken.", "The structure is the supercell's average, in ZnS's symmetry, and the atoms lie up to 0.87 Å from its sites. A learned potential took the relaxation's first steps, and DFT finished it."]}, "run_times": {"this_property": ["r²SCAN single point, 6 runs (2 atoms): from 5 s (6×6×6 k-mesh, spin-polarised) to 9 s (360 k-points) on 4 vCPUs, summing to 37 s.", "r²SCAN relaxation, 5 runs (2 atoms): from 4 s (6×6×6 k-mesh, 4 steps) to 7 s (9×9×9 k-mesh, 5 steps) on 4 vCPUs, summing to 26 s.", "r²SCAN relaxation (90 atoms, 2×2×2 k-mesh, 5 steps): 95 s on 16 vCPUs (AMD EPYC).", "r²SCAN single point with band energies, 6 runs (2 atoms): from 4 s (6×6×6 k-mesh, bands at 2 k-points) to 5 s (45 k-points, bands at 3 k-points) on 4 vCPUs, summing to 28 s.", "r²SCAN single point with band energies (90 atoms, 1 k-point, bands at 1 k-point): 18 s on 16 vCPUs (Intel Xeon).", "The learned potential PET-MAD, first guess at the structure, which DFT may not use (2 atoms): 15 s on 4 vCPUs (AMD EPYC).", "The learned potential PET-MAD, relaxations of the shaken end members, with the choice of their supercell (90 atoms): 3.7 min on 4 vCPUs (AMD EPYC).", "HSE06 single point with band energies, 4 runs (2 atoms, bands at 3 k-points): from 6 s to 12 s (both of those: 6×6×6 k-mesh) on 16 vCPUs (AMD EPYC), summing to 36 s.", "icet and the learned potential PET-MAD, search for a special quasirandom structure, and its relaxation to start DFT from (90 atoms): 80 s on 4 vCPUs (AMD EPYC).", "r²SCAN+SOC single point with band energies, 2 runs (2 atoms, 45 k-points, bands at 3 k-points): 5 to 7 s each on 4 vCPUs (AMD EPYC).", "r²SCAN+SOC single point with band energies (90 atoms, 1 k-point, bands at 1 k-point): 56 s on 16 vCPUs (AMD EPYC).", "HSE06 single point with unfolded bands (90 atoms, 1 k-point, bands at 1 k-point): 16 min on 16 vCPUs (AMD EPYC).", "Together these used 5.6 vCPU-hours.", "Its runs, timed or not, include those on its pure end members."]}}